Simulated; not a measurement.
{"formula": "Ag2HgSnTe2Se2", "space_group": "C2", "property": "phonon-limited carrier mobility", "of": {"carriers": "electrons"}, "method": {"name": "An attempt at the Boltzmann equation with all phonons and electron–phonon matrix elements in PBEsol at the structure given", "program": "ABINIT 10.8.3"}, "notes": ["The remaining notes are on the crystal's structure and ground state.", "r²SCAN+rVV10 puts Cu's and Ag's filled d levels too high, so such a compound's gap is typically 0.6 to 1.1 eV too narrow, and can close.", "With spin–orbit coupling a gap in r²SCAN+rVV10 is usually too narrow, so it needn't be nearer the real one than the gap without."], "caution": "Some of these results are doubtful; see the notes after them.", "values": {"drift_mobility_300K_cm2_per_V_s": null}, "structure": {"cell": {"a": 13.925, "b": 6.21, "c": 6.183, "beta": 115.49}, "sites": [["Ag", "4c", 0.2481, 0, 0.2864], ["Hg", "2a", 0, 0.5553, 0], ["Sn", "2b", 0, 0.0563, 0.5], ["Te", "4c", 0.1365, 0.7861, 0.8611], ["Se", "4c", 0.1193, 0.272, 0.3586]], "relaxed_in": "r²SCAN+rVV10", "starting_structure": "a calculated one from the Open Quantum Materials Database"}, "ground_state": {"method": "r²SCAN+rVV10", "program": "our DFT code", "energy_above_hull_meV_per_atom": 39, "magnetic_order": "none"}, "notes_on_the_results": {"notes": ["No value is given, since we calculate the scattering in PBEsol, in which this crystal's valence and conduction bands overlap or lie under 0.1 eV apart, or else meet once spin–orbit coupling is added."], "on_the_method": {"known_error": "It leaves out defects, dopants, polarons and two-phonon scattering, and our tests, in which ten mobilities came out 0.7 to 3.2 times those measured, had no run that failed a check, as this one did."}}, "run_times": {"this_property": ["ABINIT, PBEsol search for band valleys with its ground state (8 atoms): 7.6 min on 32 vCPUs (AMD EPYC)."]}}